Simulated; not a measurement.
{"fragment": "CH3NC(CH2)O", "formula": "C3H5NO", "face": "Ru(10-11)", "about": "Part of a network of reactions for the thermal atomic layer deposition of Ru on itself. The slab was cut from the crystal at rev-vdW-DF2's lattice (a = 2.711, c = 4.276 Å), and is 6.5 Å thick, with its lowest 50% of atoms held. In rev-vdW-DF2 its surface energy is 10% above that of the lowest face that was tried, (0001). In rev-vdW-DF2's tests of this slab with Cl, CO and an adatom, a finer k-mesh than the energies' moved an energy of adsorption by up to 0.02 eV (1.0%), a wider cell (where the site was the same) by 0.008 eV (0.4%), and more held layers by 0.09 eV (4.8%), where the percentages are of those energies' mean size.", "method": "Plane-wave PAW DFT. rev-vdW-DF2 made the structures and vibrations, from starts that learned potentials proposed, and r²SCAN+rVV10, optB88-vdW and RPBE are single points on those structures. optB88-vdW is close kin to rev-vdW-DF2, so their agreement shows little, and RPBE has no dispersion, so it binds large fragments too weakly. A star marks what is adsorbed. Each fragment is alone in its cell on a clean face, where a film that grows is crowded and rough. Energies are electronic, with no zero-point energy unless they say so. The slab is Ru56, with its lowest 28 atoms held, in a cell of 0.93 nm² by 22.5 Å, with a dipole correction. Its k-mesh is 2×2 shifted for structures and 3×3 for energies, which are extrapolated from a Gaussian smearing of 0.2 eV. Each energy had a search for lower electronic states. rev-vdW-DF2's also tested for a magnet, and the other methods have spin only where it found one. Free molecules and solids were relaxed in rev-vdW-DF2 too, in cells and meshes of their own, and each method has one cutoff for them and the slab. Atoms count as bonded within 1.22 times the sum of their covalent radii plus 0.1 Å, and hollows of different stacking aren't told apart. Wavenumbers are with the slab held still, so by the reduced mass the stretch of a bond to one of its atoms is too low, by up to about half where that atom is much the lighter.", "search": "The learned potential PET-MAD relaxed 112 starts, which were made by docking it at random sites. It then tried 96 changes to the lowest. Another learned potential relaxed 144 more starts. DFT relaxed 5 of the proposed structures.", "known_errors": ["Against 9 binding energies of H, O and small molecules on Ru, Rh and Ir, derived from measurements, the mean absolute error was 0.33 eV (29% of the mean size) in rev-vdW-DF2, 0.49 (43%) in r²SCAN+rVV10, 0.33 (29%) in optB88-vdW and 0.29 (25%) in RPBE. In rev-vdW-DF2, all of them were too strong. RPBE's error is mostly that of NH₃ and two alkanes, which it binds too weakly or not at all. In rev-vdW-DF2, 7 differences between them of over 0.2 eV (0.61 on average) were 25% off, and 100% had the right sign. So rev-vdW-DF2 missed our pass mark (0.2 eV and 25%, with differences under 50% off and 85% right in sign). Trends between faces are barely tested. No measured case had a halogen, a precursor or a large ligand, or was on Mo or a compound.", "A random 75 early fragments were searched again, about three times as hard and from another seed. In rev-vdW-DF2 that found a state over 0.1 eV lower (3% of a mean formation energy) in 6 of them, by at most 0.8 eV. The larger ones among them had had about 50 to 65 starts on PET-MAD, where later ones have 112."], "first_starts_that_became_something_else_on_PET-MAD": {"CH3NCCH2* + O*": 1, "cyclo[C(O)CH2N(CH3)]*": 1, "CH3NC(CH)O* + H*": 1}, "formation_energy_eV": {"reaction": "3 CH4(g) + H2O(g) + NH3(g) → CH3NC(CH2)O* + 6 H2(g)", "rev-vdW-DF2": 1.86, "r²SCAN+rVV10": 2.1, "optB88-vdW": 1.83, "RPBE": 3.84, "range": "2.01 eV, 83% of their mean size (0.27 eV without RPBE)", "signs": "agree"}, "in_rev-vdW-DF2": {"bonded": "C to 1 Ru; C to 2 Ru; O to 1 Ru; N to 2 Ru", "bonds_to_the_slab_Å": {"C1–Ru(s)": [2.17], "C4–Ru(s)": [2.37, 2.49], "O5–Ru(s)": [2.04], "N6–Ru(s)": [2.08, 2.12]}, "own_bonds_Å": {"C1–C4": 1.45, "C4–O5": 1.32, "C4–N6": 1.46, "N6–C7": 1.48}, "bader_charge_e": -0.83, "bader_charges_e": {"C1": -0.16, "C4": 0.88, "O5": -1.03, "N6": -0.97, "C7": 0.3}, "work_function_eV": {"clean": 5.2, "with_it": 4.65}, "d_band_centre_of_the_bonded_atoms_when_clean_eV": -1.38, "largest_move_of_a_slab_atom_Å": 0.11, "wavenumbers_cm-1": "113 124 137 207 238 271 303 356 386 505 568 620 693 786 912 948 1007 1078 1116 1158 1272 1373 1379 1417 1426 2885 2908 2975 3018 3060", "poses_and_their_eV_above_it_on_the_structures_mesh": [["C to 1 Ru; C to 2 Ru; O to 1 Ru; N to 2 Ru", 0.0], ["C to 1 Ru; C to 2 Ru; O to 2 Ru; N to 2 Ru", 0.11], ["C to 1 Ru; C to 2 Ru; O to 1 Ru; N to 2 Ru", 0.14], ["C to 1 Ru (×2); O to 2 Ru; N to 2 Ru", 0.24], ["C to 1 Ru (×2); O to 2 Ru; N to 1 Ru", 0.32]], "structure_Å": "C1 0.00 0.00 1.89; H2 0.04 0.95 2.43; H3 0.80 -0.71 2.19; C4 -1.31 -0.58 1.71; O5 -2.42 0.06 2.04; N6 -1.42 -2.01 1.47; C7 -1.33 -2.80 2.71; H8 -1.41 -3.86 2.46; H9 -0.36 -2.62 3.20; H10 -2.14 -2.52 3.40; Ru(s) -0.28 0.28 -0.24; Ru(s) -2.98 0.34 0.10; Ru(s) -0.34 -2.42 -0.26; Ru(s) -2.98 -2.45 0.10"}, "run_times": ["a search for a fragment's poses with the learned potential PET-MAD (66 atoms): 347 s on 16 vCPUs (AMD EPYC).", "relaxations with a learned potential, and not DFT (66 atoms): 28 s on one shared H100.", "rev-vdW-DF2 relaxation of a slab, 6 runs (56 to 66 atoms): 27 to 262 s each on 16 vCPUs (AMD EPYC, Intel Xeon).", "rev-vdW-DF2 single point on a slab, with a search for lower electronic states, 3 runs (56 to 66 atoms): 19 to 218 s each on 16 vCPUs (AMD EPYC).", "r²SCAN+rVV10 single point on a slab, with a search for lower electronic states, 2 runs (56 to 66 atoms): 134 to 138 s each on 16 vCPUs (AMD EPYC, Intel Xeon).", "optB88-vdW single point on a slab, with a search for lower electronic states, 2 runs (56 to 66 atoms): 45 to 108 s each on 16 vCPUs (AMD EPYC, Intel Xeon).", "RPBE single point on a slab, with a search for lower electronic states, 2 runs (56 to 66 atoms): 25 to 65 s each on 16 vCPUs (AMD EPYC, Intel Xeon).", "rev-vdW-DF2 force constants of an adsorbate by finite differences in the DFT code, 2 runs (66 atoms): 472 to 760 s each on 16 vCPUs (Intel Xeon)."]}